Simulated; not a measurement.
{"formula": "CeSc3(BO3)4", "space_group": "R32", "property": "magnetic ordering temperature, exchange couplings and magnons", "method": {"name": "r²SCAN+U (U = 1 eV on Ce) fit to collinear orders' energies, with a classical Monte Carlo", "program": "The DFT code and UppASD 6.0.2", "known_error": "Our tests had too few crystals with such spins to give its error."}, "notes": ["These values belong to the calculated collinear order, which may well not be the real one, and another order would have others.", "The couplings are from the energies of collinear orders, with the relaxed crystal held. 6 runs were made, in cells of up to 40 atoms. The k-meshes have 24 to 27 points.", "The remaining notes are on the crystal's structure and ground state.", "In our tests on UO₂, CeO₂ and CeF₃, the gap in r²SCAN+U was about 1 to 3 eV too narrow (against the measured gaps in Chen and Kaltsoyannis, J. Phys. Chem. C 126, 11426, 2022; Lukens et al., Chemical Science, 2023; and Itoh et al., Journal of Luminescence, 2009).", "r²SCAN+U can choose the wrong magnetic order, or give one to a crystal that really has none."], "caution": "The crystal's structure or ground state is in some doubt; see the notes after the results.", "structure": {"cell": {"a": 9.818, "c": 7.959}, "sites": [["Ce", "3a", 0, 0, 0], ["Sc", "9d", 0.4515, 0, 0], ["B", "3b", 0, 0, 0.5], ["B", "9e", 0.5503, 0, 0.5], ["O", "9e", 0.1404, 0, 0.5], ["O", "9e", 0.4101, 0, 0.5], ["O", "18f", 0.0206, 0.8082, 0.1812]], "relaxed_in": "r²SCAN+U (U = 1 eV on Ce)", "starting_structure": "a measured one from the Crystallography Open Database"}, "values": {"curie_temperature_K": null}, "ground_state": {"method": "r²SCAN+U", "program": "dft", "energy_above_hull_meV_per_atom": 0, "magnetic_order": "ferromagnetic", "kind_of_order_is_decided_in_this_method": false}, "notes_on_the_results": {"notes": ["Because of the f moments of Ce, none of the figures below is given as a value.", "They are fitted to E = −Σ J e·e over pairs of unit vectors, so a positive J favours parallel spins. There are 3 couplings, out to 8.0 Å, which take in those of longer bonds. They have as many terms as there are energies, so nothing tests the fit. The spins are Ce 1.0 μB, by the orders' net moments. Spin–orbit coupling is left out, and the functional describes the f moments of Ce badly, so what follows may be far from the truth.", "No coupling reaches 0.01 meV, so its spins are as good as free, and there are no values.", "The remaining notes are on the crystal's structure and ground state.", "Learned potentials relaxed some other structures of this formula and put them higher, and DFT didn't calculate them, so one may still be lower.", "The magnetic order is undecided, since the lowest states are too close to rank with confidence."]}, "run_times": {"this_property": ["r²SCAN+U single point, 4 runs (40 atoms, 24 k-points, spin-polarised): 27 to 40 s each on 16 vCPUs (AMD EPYC), summing to 2.2 min.", "r²SCAN+U single point, 2 runs (40 atoms, 3×3×3 k-mesh, spin-polarised): 56 s to 1.7 min each on 4 vCPUs (AMD EPYC).", "Together these used 46 vCPU-minutes."]}}